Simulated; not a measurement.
{"formula": "Fe2Co2Al", "space_group": "R-3m", "property": "orbital make-up of the electronic states", "method": {"name": "r²SCAN, with Löwdin's projections of the states", "program": "our DFT code", "known_error": "In our tests on 61 crystals, our DFT code and VASP agreed within 0.05 eV on a centre and 1 point on a share nine times in ten, but another choice of orbitals often changes a share by 10 to 60% of itself, and typically moves a centre by 0.1 eV, or by 0.3 for an early metal's d and 0.7 for a metal's p."}, "notes": ["Our DFT code projects the states on free atoms' orbitals, made orthogonal by Löwdin's method, and our own script averages over energy, so counts and shares are approximate.", "A shell's centre is the mean energy of the middle 80% of its filled states, over all its element's atoms, and its marks are the means around their 10% and 90% points. Its count includes its share of the bonds, so a formally empty shell has one too.", "Energies are from the Fermi level, and states are counted down to −12 eV, or −17 for Al 3p. A shell may have gaps between its marks, so its centre is a mean and needn't be a level. Weight in a distant band can pull a mark far out, and the centre too.", "Densities of states are of both spins, and are converged to about 5%, except beside narrow peaks and in dips. Those at the Fermi level are averaged over about 0.1 eV, so beside a steep edge they take in its tail.", "The rest of the states lies in shells that aren't named, such as most elements' outer s, or in no orbital, as between the atoms. Most metals' empty p shells aren't projected on, so their neighbours' counts and shares take in part of that weight.", "The remaining notes are on the crystal's structure and ground state.", "r²SCAN puts the magnetic metals Cr, Fe and Co too low in energy beside many of their compounds, so one that has been made can seem unstable, most of all where that element is among its competing phases.", "r²SCAN can give a metal moments that are too large, or that the real one lacks, and can choose the wrong order."], "structure": {"cell": {"a": 4.01, "c": 12.512}, "sites": [["Fe", "6c", 0, 0, 0.2072], ["Co", "6c", 0, 0, 0.4031], ["Al", "3a", 0, 0, 0]], "relaxed_in": "r²SCAN", "starting_structure": "a calculated one from the Alexandria database"}, "values": {"filled_shells": {"Fe 3d": {"electrons_per_atom": 6.7, "centre_eV": -2.98, "lower_mark_eV": -5.0, "upper_mark_eV": -1.2}, "Co 3d": {"electrons_per_atom": 7.8, "centre_eV": -2.65, "lower_mark_eV": -4.6, "upper_mark_eV": -1.1}, "Al 3p": {"electrons_per_atom": 2.8, "centre_eV": -3.98, "lower_mark_eV": -6.8, "upper_mark_eV": -1.1}}, "states_at_the_fermi_level_per_eV_per_atom": 0.41, "mean_states_per_eV_per_atom_in_ranges_from_the_fermi_level": {"−1.5 to 0 eV": 0.68, "−0.3 to 0 eV": 0.43, "0 to 0.3 eV": 0.46, "0 to 1.5 eV": 0.7}, "shares_at_the_fermi_level_percent": {"Co 3d": 40, "Fe 3d": 34, "Al 3p": 11, "the rest": 14}, "states_at_the_fermi_level_per_eV_per_atom_of_its_element": {"Fe 3d": 0.35, "Co 3d": 0.41, "Al 3p": 0.23}}, "ground_state": {"method": "r²SCAN", "program": "our DFT code", "energy_above_hull_meV_per_atom": 40, "magnetic_order": "ferromagnetic"}, "notes_on_the_results": {"notes": ["Within 1.5 eV of the Fermi level the density of states, per eV and atom and averaged over about 0.1 eV, is highest (1.46) at the lower end of that range. Within 1.5 eV of the Fermi level it is lowest (0.40) at −0.05 eV."]}, "run_times": {"this_property": ["Our DFT code, r²SCAN single point with density of states (5 atoms, 11×11×11 k-mesh, 20×20×20 k-mesh for the density of states, spin-polarised): 32 s on 16 vCPUs (AMD EPYC)."]}}